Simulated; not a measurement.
{"material": "amorphous Mg₀.₉Er₀.₁O₁.₀₅ on Si", "family": "amorphous insulators on silicon, germanium and other cubic channels", "design": {"channel": "Si", "host": "Mg", "guest": "Er", "share": 0.1, "nitrogen": 0}, "what": "one periodic stack of amorphous Mg₀.₉Er₀.₁O₁.₀₅ and Si(001), with two interfaces", "formula": "Er6Mg58O83Si88", "method": "A stack is periodic, with two abrupt interfaces on Si(001), and has no native oxide, interlayer, hydrogen or fixed charge. The insulator has just enough extra anions to take the electrons of the faces' cut bonds. The insulator was melted and quenched between the faces by the learned potential PET-MAD, with every mass set to 25 u, under restraints that keep the channel whole, its back bonds free of anions, the anions apart and the film unpolarised. Then r²SCAN relaxed it for up to about eight steps at one k-point, with the channel's inner planes held, and lined up the two sides by the potentials at their atoms. The insulator's edges are medians over 6 cells of the glass alone, which PET-MAD quenched and r²SCAN relaxed. They are from PBE0 with 1/ε∞ of exact exchange, in one snapshot of PET-MAD's zero-point and 300 K vibrations. The channel's edges are HSE06's at r²SCAN's lattice, with the valence edge raised as spin–orbit coupling raises r²SCAN's. The code is our DFT code, but for the channel's lattice and spin–orbit shift and the glass's ε∞, which are VASP's.", "check_against_measurements": {"summary": "This method failed its check, against internal photoemission from one group on 12 channels and photoemission from seven groups on silicon. Between channels, a change in the insulator's conduction edge over the channel's valence edge was 0.68 eV off (root mean square), where 0.5 was allowed and predicting no change gives 0.70. A change of insulator was 0.69 eV off for electrons, against 0.64, and 0.87 for holes, against 0.92. Without silica, both were about twice as far off as predicting no change. Against internal photoemission, the conduction edges of insulators other than silica lay 0.5 eV too low on silicon, on average, and 0.5 eV too high on germanium. Barriers for holes were 0.7 eV too high on average, and Al₂O₃'s and HfO₂'s on silicon 0.9 to 2.3 eV too high. Nine of the alloy channels weren't compared, SiGe among them. The channel's gap, which the barrier for electrons subtracts, is unchecked, as are the density, the permittivity and the bonds.", "properties": {}}, "known_limit": "Where our DFT code holds a lanthanide's 4f shell in the core, it uses pslibrary's PAW files with an added f projector. That projector was set by agreement with VASP, so a repeat in VASP isn't wholly independent.", "caveats": ["The potential feels no long-range field, and it sets where the ions near the interface end up, and so the interface's dipole. Melting eight pairs again in r²SCAN moved their mean barriers by up to 0.7 eV, and the standard errors leave that out.", "A stack has a gap if r²SCAN gives it over 0.3 eV at its one k-point. The others are averaged in, and the mean is unsound if they are the majority.", "The learned potential treated Er as Y. DFT has Er with its 4f shell in the core, so the edges leave out any 4f levels.", "By our own rule, a cell is partly crystallised if its cations' strongest Bragg peak is over half a perfect crystal's. Glassy ones have 0.15 to 0.4 of it, and some lie between.", "The hybrid's gaps of these glasses can miss those of real films by about 2 eV either way. Silica's is 9.9 eV against a measured 8.9 (Afanas'ev and Stesmans, 2000)."], "against_photoemission": "This very pair wasn't compared. In the check's MgO on Si, the insulator's conduction edge over the channel's valence edge is 0.80 eV below one group's measured value, and the barrier for holes is 0.31 eV above what follows from that group's gap of the insulator. This design may miss by another amount.", "this_stack": {"electron_barrier_ev": 1.499, "hole_barrier_ev": 3.109, "r2scan_gap_at_one_k_point_ev": 1.184}, "mean_of_all_stacks": {"electron_barrier_ev": 1.345, "hole_barrier_ev": 3.266, "percent_with_a_gap": 100.0}, "partly_crystallised": false, "strongest_bragg_peak_of_the_cations": 0.206, "mean_atom_of_the_channel_faces": {"bonds_to_insulator_anions": 2.0, "bonds_to_insulator_cations": 0.25, "bonds_along_the_face": 0.0, "share_with_under_four_bonds": 0.0}, "largest_force_left_ev_angstrom": 0.102, "quench_ps": 14.1, "structure_from_learned_potential": {"lattice_angstrom": [[10.88, 0.0, 0.0], [0.0, 10.88, 0.0], [0.0, 0.0, 30.919]], "sites_fractional": [["Si", 0.0164, 0.011, 0.4313], ["Si", 0.2315, 0.2264, 0.4439], ["Si", 0.0238, 0.5204, 0.4444], ["Si", 0.2444, 0.7253, 0.4443], ["Si", 0.5125, 0.0166, 0.4394], ["Si", 0.7327, 0.2137, 0.4363], ["Si", 0.5433, 0.5057, 0.4473], ["Si", 0.7231, 0.7404, 0.4453], ["Si", 0.1275, 0.3762, 0.3998], ["Si", 0.3739, 0.1282, 0.3973], ["Si", 0.1355, 0.8642, 0.3963], ["Si", 0.3863, 0.6123, 0.402], ["Si", 0.6359, 0.3731, 0.3969], ["Si", 0.873, 0.1175, 0.3906], ["Si", 0.6196, 0.8722, 0.3965], ["Si", 0.8773, 0.6317, 0.4019], ["Si", 0.0016, 0.2541, 0.3525], ["Si", 0.2527, 0.9994, 0.3525], ["Si", 0.9992, 0.749, 0.3531], ["Si", 0.2538, 0.4988, 0.3546], ["Si", 0.5009, 0.2535, 0.3531], ["Si", 0.7448, 0.9925, 0.3504], ["Si", 0.4955, 0.7453, 0.3535], ["Si", 0.7571, 0.5038, 0.3538], ["Si", 0.125, 0.125, 0.3079], ["Si", 0.375, 0.375, 0.3079], ["Si", 0.125, 0.625, 0.3079], ["Si", 0.375, 0.875, 0.3079], ["Si", 0.625, 0.125, 0.3079], ["Si", 0.875, 0.375, 0.3079], ["Si", 0.625, 0.625, 0.3079], ["Si", 0.875, 0.875, 0.3079], ["Si", 0.0, 0.0, 0.2639], ["Si", 0.25, 0.25, 0.2639], ["Si", 0.0, 0.5, 0.2639], ["Si", 0.25, 0.75, 0.2639], ["Si", 0.5, 0.0, 0.2639], ["Si", 0.75, 0.25, 0.2639], ["Si", 0.5, 0.5, 0.2639], ["Si", 0.75, 0.75, 0.2639], ["Si", 0.125, 0.375, 0.2199], ["Si", 0.375, 0.125, 0.2199], ["Si", 0.125, 0.875, 0.2199], ["Si", 0.375, 0.625, 0.2199], ["Si", 0.625, 0.375, 0.2199], ["Si", 0.875, 0.125, 0.2199], ["Si", 0.625, 0.875, 0.2199], ["Si", 0.875, 0.625, 0.2199], ["Si", 0.0, 0.25, 0.1759], ["Si", 0.25, 0.0, 0.1759], ["Si", 0.0, 0.75, 0.1759], ["Si", 0.25, 0.5, 0.1759], ["Si", 0.5, 0.25, 0.1759], ["Si", 0.75, 0.0, 0.1759], ["Si", 0.5, 0.75, 0.1759], ["Si", 0.75, 0.5, 0.1759], ["Si", 0.125, 0.125, 0.132], ["Si", 0.375, 0.375, 0.132], ["Si", 0.125, 0.625, 0.132], ["Si", 0.375, 0.875, 0.132], ["Si", 0.625, 0.125, 0.132], ["Si", 0.875, 0.375, 0.132], ["Si", 0.625, 0.625, 0.132], ["Si", 0.875, 0.875, 0.132], ["Si", 0.0055, 0.9967, 0.0893], ["Si", 0.2522, 0.2495, 0.0872], ["Si", 0.998, 0.503, 0.0869], ["Si", 0.247, 0.7524, 0.0849], ["Si", 0.4947, 0.0054, 0.0861], ["Si", 0.7465, 0.256, 0.0876], ["Si", 0.4952, 0.506, 0.0884], ["Si", 0.7463, 0.7522, 0.0893], ["Si", 0.1296, 0.3795, 0.0444], ["Si", 0.3729, 0.1299, 0.0383], ["Si", 0.1161, 0.8729, 0.0391], ["Si", 0.3774, 0.6298, 0.0408], ["Si", 0.6195, 0.3865, 0.0439], ["Si", 0.8918, 0.1381, 0.0497], ["Si", 0.6247, 0.879, 0.0451], ["Si", 0.867, 0.6289, 0.0442], ["Si", 0.0235, 0.2432, 0.9995], ["Si", 0.2181, 0.0228, 0.9964], ["Si", 0.9553, 0.7693, 0.9951], ["Si", 0.2641, 0.4862, 0.9986], ["Si", 0.4819, 0.2863, 0.9975], ["Si", 0.7788, 0.9976, 0.0124], ["Si", 0.5238, 0.7396, 0.998], ["Si", 0.7268, 0.5259, 0.9987], ["O", 0.4219, 0.0398, 0.8643], ["Mg", 0.7078, 0.5085, 0.591], ["O", 0.9236, 0.1988, 0.6398], ["Mg", 0.9924, 0.1804, 0.839], ["O", 0.0357, 0.4938, 0.6236], ["O", 0.5339, 0.735, 0.6628], ["O", 0.8845, 0.9831, 0.7092], ["O", 0.6228, 0.0226, 0.7219], ["O", 0.4166, 0.0608, 0.6248], ["O", 0.955, 0.8534, 0.8589], ["Mg", 0.3952, 0.8847, 0.6374], ["O", 0.0145, 0.417, 0.7153], ["Er", 0.1036, 0.9885, 0.8991], ["O", 0.2203, 0.0089, 0.5465], ["Mg", 0.4901, 0.1541, 0.9069], ["O", 0.8005, 0.4758, 0.7781], ["O", 0.474, 0.9607, 0.4862], ["O", 0.984, 0.1977, 0.5426], ["Mg", 0.3923, 0.4415, 0.6996], ["O", 0.7722, 0.2321, 0.7211], ["Mg", 0.8163, 0.4855, 0.8421], ["O", 0.4098, 0.3041, 0.8805], ["Mg", 0.4745, 0.2331, 0.6271], ["Mg", 0.3292, 0.4391, 0.9127], ["Mg", 0.1782, 0.6334, 0.525], ["Er", 0.3352, 0.7105, 0.9025], ["Mg", 0.862, 0.7191, 0.8885], ["Mg", 0.8321, 0.9735, 0.8426], ["O", 0.9696, 0.9803, 0.4805], ["Mg", 0.6837, 0.1765, 0.8314], ["Mg", 0.9264, 0.8275, 0.5153], ["O", 0.5579, 0.2569, 0.9537], ["O", 0.9249, 0.9514, 0.5624], ["O", 0.1259, 0.0099, 0.6391], ["O", 0.6186, 0.1212, 0.4526], ["O", 0.9775, 0.4722, 0.4901], ["Mg", 0.1212, 0.5392, 0.6794], ["O", 0.7776, 0.6839, 0.5934], ["O", 0.8669, 0.8939, 0.9844], ["Mg", 0.3551, 0.5134, 0.7966], ["O", 0.2535, 0.2303, 0.4958], ["O", 0.2842, 0.7627, 0.4933], ["O", 0.0721, 0.7001, 0.7038], ["O", 0.7639, 0.4566, 0.6504], ["Mg", 0.6012, 0.734, 0.6009], ["O", 0.1181, 0.1198, 0.4444], ["Mg", 0.8579, 0.0792, 0.5225], ["Mg", 0.5781, 0.9374, 0.8678], ["O", 0.2476, 0.9624, 0.9504], ["O", 0.7171, 0.8403, 0.899], ["O", 0.2774, 0.5217, 0.5598], ["Mg", 0.926, 0.8089, 0.6923], ["Mg", 0.7858, 0.2184, 0.5965], ["O", 0.1148, 0.1311, 0.9823], ["O", 0.2655, 0.3599, 0.787], ["O", 0.206, 0.5278, 0.9517], ["O", 0.207, 0.8591, 0.7843], ["O", 0.7356, 0.0857, 0.9733], ["Mg", 0.0878, 0.7906, 0.8255], ["O", 0.5297, 0.567, 0.5882], ["Mg", 0.1595, 0.8213, 0.6593], ["Mg", 0.0146, 0.0838, 0.6834], ["Mg", 0.1942, 0.4194, 0.6038], ["Mg", 0.8391, 0.86, 0.6064], ["O", 0.2698, 0.7834, 0.6072], ["O", 0.0195, 0.3196, 0.8006], ["O", 0.5275, 0.5223, 0.8069], ["Mg", 0.0585, 0.1453, 0.5986], ["O", 0.3926, 0.0486, 0.7727], ["Mg", 0.929, 0.3811, 0.6572], ["Mg", 0.5907, 0.026, 0.603], ["Er", 0.773, 0.2508, 0.9304], ["O", 0.7364, 0.335, 0.866], ["O", 0.0526, 0.6383, 0.7909], ["Er", 0.1009, 0.4828, 0.8302], ["O", 0.7551, 0.8194, 0.4897], ["O", 0.4727, 0.5585, 0.9128], ["O", 0.6593, 0.1, 0.8907], ["Mg", 0.6752, 0.5888, 0.6833], ["Mg", 0.4417, 0.4522, 0.547], ["O", 0.9594, 0.5307, 0.8773], ["Mg", 0.3574, 0.889, 0.5325], ["Mg", 0.6713, 0.3297, 0.6804], ["O", 0.3064, 0.8599, 0.6964], ["O", 0.2743, 0.5432, 0.8578], ["O", 0.0423, 0.7261, 0.5472], ["O", 0.6723, 0.971, 0.8128], ["Mg", 0.6241, 0.4168, 0.7687], ["O", 0.6369, 0.6421, 0.982], ["O", 0.9613, 0.695, 0.9493], ["O", 0.5549, 0.7757, 0.7553], ["O", 0.2844, 0.5033, 0.6534], ["Mg", 0.1367, 0.2975, 0.7486], ["Mg", 0.4993, 0.165, 0.7355], ["Mg", 0.7815, 0.9836, 0.9254], ["O", 0.7935, 0.703, 0.7104], ["O", 0.9907, 0.7998, 0.6327], ["Mg", 0.6229, 0.2636, 0.5259], ["Er", 0.5622, 0.4399, 0.8684], ["Mg", 0.7472, 0.0807, 0.6753], ["O", 0.5574, 0.254, 0.7917], ["O", 0.7545, 0.3602, 0.5594], ["Mg", 0.3286, 0.9087, 0.8316], ["O", 0.2062, 0.8321, 0.8718], ["Mg", 0.6077, 0.6958, 0.9125], ["Mg", 0.9172, 0.5926, 0.7453], ["Mg", 0.7787, 0.0621, 0.7555], ["O", 0.4129, 0.2579, 0.6875], ["O", 0.469, 0.2755, 0.5643], ["O", 0.7892, 0.2405, 0.4839], ["O", 0.6315, 0.6258, 0.4588], ["Mg", 0.3557, 0.6178, 0.6091], ["Mg", 0.8966, 0.3446, 0.5197], ["Mg", 0.1043, 0.8845, 0.5813], ["O", 0.5209, 0.8731, 0.5702], ["O", 0.8508, 0.1289, 0.8068], ["O", 0.7829, 0.4641, 0.9553], ["O", 0.9132, 0.0866, 0.8952], ["Mg", 0.585, 0.6935, 0.8126], ["O", 0.7042, 0.6148, 0.8634], ["O", 0.6492, 0.1938, 0.6372], ["O", 0.1358, 0.6205, 0.4585], ["O", 0.3223, 0.5926, 0.7405], ["O", 0.4763, 0.787, 0.9514], ["O", 0.215, 0.2417, 0.606], ["O", 0.3664, 0.3795, 0.9809], ["O", 0.5219, 0.4268, 0.4909], ["Mg", 0.2654, 0.1349, 0.6578], ["Mg", 0.1858, 0.7084, 0.7509], ["O", 0.7059, 0.9282, 0.6402], ["Mg", 0.9627, 0.6459, 0.5985], ["Mg", 0.624, 0.9283, 0.5205], ["Mg", 0.2506, 0.9835, 0.741], ["Mg", 0.9687, 0.5034, 0.9404], ["Mg", 0.4256, 0.7256, 0.7156], ["Mg", 0.5435, 0.9449, 0.7716], ["Mg", 0.3168, 0.1735, 0.5566], ["Er", 0.3433, 0.1947, 0.824], ["O", 0.9677, 0.3142, 0.9576], ["Mg", 0.1115, 0.1027, 0.5091], ["O", 0.1617, 0.1372, 0.7174], ["O", 0.5721, 0.4591, 0.7102], ["O", 0.4703, 0.7863, 0.8534], ["O", 0.6905, 0.0876, 0.5503], ["Mg", 0.8839, 0.3255, 0.7585], ["O", 0.1598, 0.1162, 0.8499], ["Mg", 0.6565, 0.8415, 0.6988]]}, "structure_after_r2scan": {"lattice_angstrom": [[10.88, 0.0, 0.0], [0.0, 10.88, 0.0], [0.0, 0.0, 30.919]], "sites_fractional": [["Si", 0.015, 0.0099, 0.4311], ["Si", 0.2301, 0.224, 0.4439], ["Si", 0.0208, 0.517, 0.443], ["Si", 0.241, 0.7221, 0.4425], ["Si", 0.5112, 0.0138, 0.4386], ["Si", 0.7315, 0.2114, 0.4355], ["Si", 0.5402, 0.5036, 0.4453], ["Si", 0.7196, 0.7378, 0.4442], ["Si", 0.1267, 0.3739, 0.3994], ["Si", 0.3722, 0.1265, 0.3973], ["Si", 0.1341, 0.8639, 0.3961], ["Si", 0.3844, 0.6107, 0.4012], ["Si", 0.6354, 0.3714, 0.3961], ["Si", 0.8723, 0.1157, 0.3903], ["Si", 0.6181, 0.8703, 0.3958], ["Si", 0.8753, 0.6309, 0.4017], ["Si", 0.0011, 0.2525, 0.3522], ["Si", 0.2515, 0.9988, 0.3522], ["Si", 0.9982, 0.7481, 0.3529], ["Si", 0.252, 0.4976, 0.3538], ["Si", 0.5001, 0.2516, 0.3528], ["Si", 0.7437, 0.9913, 0.35], ["Si", 0.4943, 0.7437, 0.3528], ["Si", 0.7559, 0.5031, 0.3533], ["Si", 0.125, 0.125, 0.3079], ["Si", 0.375, 0.375, 0.3079], ["Si", 0.125, 0.625, 0.3079], ["Si", 0.375, 0.875, 0.3079], ["Si", 0.625, 0.125, 0.3079], ["Si", 0.875, 0.375, 0.3079], ["Si", 0.625, 0.625, 0.3079], ["Si", 0.875, 0.875, 0.3079], ["Si", 0.0, 0.0, 0.2639], ["Si", 0.25, 0.25, 0.2639], ["Si", 0.0, 0.5, 0.2639], ["Si", 0.25, 0.75, 0.2639], ["Si", 0.5, 0.0, 0.2639], ["Si", 0.75, 0.25, 0.2639], ["Si", 0.5, 0.5, 0.2639], ["Si", 0.75, 0.75, 0.2639], ["Si", 0.125, 0.375, 0.2199], ["Si", 0.375, 0.125, 0.2199], ["Si", 0.125, 0.875, 0.2199], ["Si", 0.375, 0.625, 0.2199], ["Si", 0.625, 0.375, 0.2199], ["Si", 0.875, 0.125, 0.2199], ["Si", 0.625, 0.875, 0.2199], ["Si", 0.875, 0.625, 0.2199], ["Si", 0.0, 0.25, 0.1759], ["Si", 0.25, 0.0, 0.1759], ["Si", 0.0, 0.75, 0.1759], ["Si", 0.25, 0.5, 0.1759], ["Si", 0.5, 0.25, 0.1759], ["Si", 0.75, 0.0, 0.1759], ["Si", 0.5, 0.75, 0.1759], ["Si", 0.75, 0.5, 0.1759], ["Si", 0.125, 0.125, 0.132], ["Si", 0.375, 0.375, 0.132], ["Si", 0.125, 0.625, 0.132], ["Si", 0.375, 0.875, 0.132], ["Si", 0.625, 0.125, 0.132], ["Si", 0.875, 0.375, 0.132], ["Si", 0.625, 0.625, 0.132], ["Si", 0.875, 0.875, 0.132], ["Si", 0.0057, 0.9958, 0.089], ["Si", 0.2504, 0.251, 0.0862], ["Si", 0.9981, 0.503, 0.0867], ["Si", 0.2463, 0.7529, 0.0848], ["Si", 0.4944, 0.0049, 0.0859], ["Si", 0.747, 0.2549, 0.0879], ["Si", 0.496, 0.505, 0.0888], ["Si", 0.7451, 0.7525, 0.0886], ["Si", 0.1277, 0.3826, 0.0423], ["Si", 0.3699, 0.1269, 0.0378], ["Si", 0.1145, 0.8708, 0.0378], ["Si", 0.3789, 0.6301, 0.0417], ["Si", 0.6181, 0.3829, 0.0442], ["Si", 0.8902, 0.1367, 0.0499], ["Si", 0.623, 0.8795, 0.0438], ["Si", 0.8649, 0.6257, 0.0438], ["Si", 0.0179, 0.2428, 0.9991], ["Si", 0.2134, 0.0235, 0.9952], ["Si", 0.9517, 0.7652, 0.9943], ["Si", 0.2703, 0.4897, 0.9978], ["Si", 0.4798, 0.2828, 0.9981], ["Si", 0.7792, 0.9964, 0.0114], ["Si", 0.5217, 0.738, 0.9971], ["Si", 0.7207, 0.5239, 0.9988], ["O", 0.4247, 0.0341, 0.8623], ["Mg", 0.7037, 0.504, 0.5902], ["O", 0.922, 0.1923, 0.6396], ["Mg", 0.9967, 0.1708, 0.8393], ["O", 0.0347, 0.4891, 0.6216], ["O", 0.552, 0.7121, 0.6656], ["O", 0.8813, 0.9677, 0.7087], ["O", 0.62, 0.0158, 0.7208], ["O", 0.4097, 0.0685, 0.6185], ["O", 0.9563, 0.8411, 0.854], ["Mg", 0.3797, 0.8954, 0.6295], ["O", 0.0216, 0.4177, 0.7136], ["Er", 0.1064, 0.9767, 0.8961], ["O", 0.2165, 0.0032, 0.546], ["Mg", 0.4875, 0.1483, 0.9062], ["O", 0.7996, 0.4552, 0.7788], ["O", 0.4733, 0.9577, 0.4858], ["O", 0.9799, 0.1931, 0.5427], ["Mg", 0.3939, 0.4384, 0.6974], ["O", 0.7776, 0.217, 0.7201], ["Mg", 0.8165, 0.4769, 0.842], ["O", 0.4128, 0.2984, 0.8784], ["Mg", 0.4751, 0.236, 0.6267], ["Mg", 0.336, 0.4325, 0.9125], ["Mg", 0.1722, 0.6276, 0.5228], ["Er", 0.3326, 0.6972, 0.9028], ["Mg", 0.8605, 0.7147, 0.886], ["Mg", 0.8361, 0.9667, 0.8412], ["O", 0.9665, 0.9762, 0.4798], ["Mg", 0.6813, 0.1702, 0.8317], ["Mg", 0.9217, 0.8231, 0.5142], ["O", 0.5544, 0.2515, 0.9538], ["O", 0.9201, 0.9451, 0.562], ["O", 0.1252, 0.0044, 0.639], ["O", 0.6166, 0.1194, 0.4506], ["O", 0.9772, 0.4677, 0.4891], ["Mg", 0.124, 0.5364, 0.6765], ["O", 0.7744, 0.6787, 0.5921], ["O", 0.8652, 0.891, 0.9836], ["Mg", 0.3542, 0.5054, 0.7953], ["O", 0.2541, 0.2266, 0.4957], ["O", 0.2811, 0.758, 0.4917], ["O", 0.0845, 0.6983, 0.7015], ["O", 0.7663, 0.4477, 0.649], ["Mg", 0.5988, 0.7291, 0.6029], ["O", 0.1145, 0.12, 0.4446], ["Mg", 0.855, 0.0742, 0.5222], ["Mg", 0.5803, 0.9336, 0.867], ["O", 0.2418, 0.9674, 0.9482], ["O", 0.7195, 0.838, 0.8972], ["O", 0.2729, 0.5171, 0.557], ["Mg", 0.9295, 0.793, 0.6925], ["Mg", 0.7851, 0.2167, 0.5964], ["O", 0.1121, 0.1339, 0.9826], ["O", 0.2653, 0.3513, 0.7877], ["O", 0.2264, 0.5412, 0.9503], ["O", 0.2143, 0.8457, 0.7825], ["O", 0.739, 0.0844, 0.9718], ["Mg", 0.0933, 0.7762, 0.8239], ["O", 0.5253, 0.5639, 0.5863], ["Mg", 0.1604, 0.8182, 0.6584], ["Mg", 0.0107, 0.0751, 0.6838], ["Mg", 0.1914, 0.4146, 0.6011], ["Mg", 0.8363, 0.8533, 0.6064], ["O", 0.2631, 0.778, 0.6044], ["O", 0.0216, 0.3128, 0.8017], ["O", 0.5266, 0.5157, 0.8056], ["Mg", 0.0556, 0.1384, 0.5985], ["O", 0.3908, 0.0461, 0.7715], ["Mg", 0.9331, 0.3757, 0.657], ["Mg", 0.5893, 0.025, 0.6025], ["Er", 0.7585, 0.2522, 0.932], ["O", 0.7325, 0.3295, 0.867], ["O", 0.0597, 0.6207, 0.7899], ["Er", 0.1034, 0.4723, 0.8313], ["O", 0.7498, 0.8154, 0.4892], ["O", 0.4774, 0.5526, 0.9108], ["O", 0.659, 0.0971, 0.891], ["Mg", 0.6771, 0.5782, 0.6837], ["Mg", 0.4377, 0.4485, 0.5448], ["O", 0.9598, 0.5225, 0.8765], ["Mg", 0.352, 0.885, 0.5298], ["Mg", 0.6815, 0.3199, 0.6806], ["O", 0.3158, 0.8631, 0.6917], ["O", 0.2756, 0.5377, 0.8571], ["O", 0.037, 0.7201, 0.5452], ["O", 0.6747, 0.9713, 0.8115], ["Mg", 0.622, 0.4088, 0.768], ["O", 0.6344, 0.6412, 0.9817], ["O", 0.9551, 0.6901, 0.9484], ["O", 0.5541, 0.773, 0.7558], ["O", 0.2857, 0.4977, 0.6505], ["Mg", 0.1343, 0.2948, 0.7483], ["Mg", 0.4961, 0.161, 0.7341], ["Mg", 0.785, 0.9817, 0.924], ["O", 0.801, 0.6845, 0.7123], ["O", 0.9885, 0.7918, 0.6317], ["Mg", 0.621, 0.2601, 0.5255], ["Er", 0.562, 0.4357, 0.8663], ["Mg", 0.7451, 0.0709, 0.6749], ["O", 0.5576, 0.2462, 0.7905], ["O", 0.7521, 0.3565, 0.5586], ["Mg", 0.3313, 0.8985, 0.8319], ["O", 0.208, 0.8212, 0.871], ["Mg", 0.6034, 0.6951, 0.9092], ["Mg", 0.9202, 0.5643, 0.7451], ["Mg", 0.7747, 0.0511, 0.7552], ["O", 0.4047, 0.2514, 0.6864], ["O", 0.4684, 0.2755, 0.5638], ["O", 0.7867, 0.2368, 0.4834], ["O", 0.6281, 0.6235, 0.4574], ["Mg", 0.3507, 0.6132, 0.6058], ["Mg", 0.8945, 0.3409, 0.5192], ["Mg", 0.0985, 0.8763, 0.5801], ["O", 0.513, 0.8689, 0.5716], ["O", 0.8514, 0.1309, 0.8047], ["O", 0.7706, 0.46, 0.9545], ["O", 0.9201, 0.0698, 0.8912], ["Mg", 0.5828, 0.6867, 0.8118], ["O", 0.7048, 0.6096, 0.8614], ["O", 0.648, 0.1873, 0.637], ["O", 0.1328, 0.6177, 0.4563], ["O", 0.3293, 0.5853, 0.7383], ["O", 0.4705, 0.7804, 0.9503], ["O", 0.208, 0.2379, 0.6053], ["O", 0.3666, 0.377, 0.9804], ["O", 0.5179, 0.4243, 0.4889], ["Mg", 0.2608, 0.1388, 0.6581], ["Mg", 0.1893, 0.6934, 0.7502], ["O", 0.701, 0.9211, 0.6392], ["Mg", 0.959, 0.6395, 0.5968], ["Mg", 0.6201, 0.9217, 0.5212], ["Mg", 0.2523, 0.9758, 0.7395], ["Mg", 0.9502, 0.4984, 0.9394], ["Mg", 0.429, 0.7241, 0.7133], ["Mg", 0.5417, 0.9423, 0.7712], ["Mg", 0.3191, 0.1633, 0.5599], ["Er", 0.3437, 0.1873, 0.8227], ["O", 0.9559, 0.309, 0.9569], ["Mg", 0.1112, 0.1036, 0.5095], ["O", 0.1567, 0.1318, 0.7176], ["O", 0.5746, 0.4428, 0.7089], ["O", 0.474, 0.7783, 0.8547], ["O", 0.6866, 0.0823, 0.5495], ["Mg", 0.8731, 0.2933, 0.7664], ["O", 0.1644, 0.1043, 0.8479], ["Mg", 0.6606, 0.8314, 0.6995]]}, "definitions": "The barrier for holes is the channel's valence edge less the insulator's, and that for electrons is the insulator's conduction edge less the channel's. By our own rule, the glass's valence edge passes over one filled level for every 20 anions, which in oxides usually puts it 0.2 to 0.7 eV under the highest, and with nitrogen can put it further. Its conduction edge passes over up to as many empty levels that are spread over fewer than ten atoms.", "run_times": ["r²SCAN and HSE06 on the channel's crystal in our DFT code (8 atoms): 26 s on 16 vCPUs (Intel Xeon).", "melt, quench and vibrations of the glass with PET-MAD, 6 runs (127 atoms): 2,416 to 4,914 s each on 4 vCPUs (AMD EPYC).", "r²SCAN relaxation of the glass in our DFT code, 6 runs (127 atoms): 171 to 500 s each on 16 vCPUs (AMD EPYC, Intel Xeon).", "levels of the glass in our DFT code, once with HSE06 and twice with dielectric-dependent PBE0, 6 runs (127 atoms): 329 to 1,251 s each on 16 vCPUs (AMD EPYC, Intel Xeon).", "melt and quench of the insulator on the channel with PET-MAD, 10 runs (235 atoms): 672 to 1,534 s each on 16 vCPUs (AMD EPYC, Intel Xeon).", "r²SCAN relaxation of the stack in our DFT code, 10 runs (235 atoms): 161 to 289 s each on 16 vCPUs (AMD EPYC, Intel Xeon)."]}